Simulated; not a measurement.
{"formula": "Mn2Pd6Au", "space_group": "Fmmm", "property": "magnetic ground state among collinear orders", "method": {"name": "r²SCAN", "program": "dft", "known_error": "On metals of V to Ni other than oxides and halides in our tests, it told rightly whether a magnet has a net moment or is an antiferromagnet in 82 of 96, made strong magnets' net moments 14% too large on average, and gave moments to 13 of 22 that have no magnetic order. Its competing phases and elements may have used any of our builds. Put on one zero, their energies agreed within 0.13 meV per atom in nine of ten, but about one magnetic run in fifty ended in another state."}, "notes": ["The moments are spins alone, and a site's is that within a sphere whose radius is about 0.4 of its atom's shortest bond.", "The values with spin–orbit coupling rest on a further run, with no atom moved and the spins started along c. All the others leave it out.", "Plain r²SCAN's moments in the antiferromagnetic metals that we tested were about right where the measured ones are large, but 1 to 2 μB too high where those are about 2 μB or less. Plain r²SCAN also gives moments, small or large, to many metals that have no magnetic order."], "caution": "Some of these results are doubtful; see the notes after them.", "structure": {"cell": {"a": 4.012, "b": 11.347, "c": 11.969}, "sites": [["Mn", "8i", 0, 0, 0.3363], ["Pd", "8h", 0, 0.3328, 0], ["Pd", "16m", 0, 0.1622, 0.1702], ["Au", "4a", 0, 0, 0]], "relaxed_in": "r²SCAN", "starting_structure": "a calculated one from the Alexandria database"}, "values": {"magnetic_order": "antiferromagnetic", "kind_of_order_is_decided_in_this_method": true, "net_moment_μB_per_formula_unit": 0.0, "site_moments_μB": {"Mn": [4.17, -4.17]}, "with_spin_orbit": {"sizes_of_spin_moments_μB": {"Mn": 4.16}}, "without_it_on_the_same_k_points": {"sizes_of_spin_moments_μB": {"Mn": 4.17}}, "list_of_orders": [{"order": "the ground state's order (spins opposed in all of the Mn–Mn pairs at 2.93 Å, all at 3.87 Å, none at 6.01 Å and all at 6.06 Å)", "energy_meV_per_magnetic_atom": -53}, {"order": "spins opposed in all of the Mn–Mn pairs at 2.93 Å, none at 3.87 Å, all at 6.01 Å and none at 6.06 Å", "energy_meV_per_magnetic_atom": -40}, {"order": "spins opposed in all of the Mn–Mn pairs at 2.93 Å, none at 3.87 Å, none at 6.01 Å and all at 6.06 Å", "energy_meV_per_magnetic_atom": -30}, {"order": "spins opposed in all of the Mn–Mn pairs at 2.93 Å, all at 3.87 Å, all at 6.01 Å and none at 6.06 Å", "energy_meV_per_magnetic_atom": -23}, {"order": "parallel spins", "energy_meV_per_magnetic_atom": 0}]}, "ground_state": {"method": "r²SCAN", "program": "dft", "energy_above_hull_meV_per_atom": 14}, "notes_on_the_results": {"notes": ["By their coarse meshes of k-points, the list's energies can be several meV off.", "Spins are opposed in all of the Mn–Mn pairs at 2.88 Å and in all at 3.92 Å. The spins form alternating (001) layers, 2.1 to 3.9 Å apart.", "This is the lowest state found from ten collinear starts. The list's distances and energies, per Mn, are from rougher runs with fewer k-points, on the structure relaxed from parallel spins. With the two compared states relaxed and with the full k-points, this state lies 52 meV per Mn below parallel spins. The list leaves out further states, from −10.8 up."]}}